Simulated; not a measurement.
{"formula": "Mo2TeSe2S", "space_group": "P3m1", "property": "optical response and colour of a metal", "method": {"name": "r²SCAN+rVV10", "program": "dft", "known_error": "In our tests on 21 metals, its reflectance near 633 nm missed the measured one by 4 percentage points in the median, but by 19 to 28 in copper, TiN and AuAl₂, and in an earlier test by 38 in VN."}, "notes": ["The spectrum is that of independent particles, without local fields or spin–orbit coupling. The free electrons' damping isn't calculated, but taken as 0.1 eV. The transitions between bands are smeared by 0.1 eV, and their lifetimes, which would smooth peaks and dips, are left out.", "A reflectance is a flat surface's at normal incidence, and the colour is that of its mirror reflection in daylight. They and ε are means over polarisations. The film is free-standing and has that mean ε, and the sunlight is AM1.5G. The sphere is far smaller than the wavelength, and a value for a range is a mean over photon energy.", "Local fields would change ε most for light polarised perpendicular to its layers."], "caution": "Some of these results are doubtful; see the notes after them.", "structure": {"cell": {"a": 3.324, "c": 26.439}, "sites": [["Mo", "1a", 0, 0, 0], ["Mo", "1a", 0, 0, 0.4855], ["Mo", "1b", "1/3", "2/3", 0.2386], ["Mo", "1b", "1/3", "2/3", 0.7473], ["Te", "1a", 0, 0, 0.6761], ["Te", "1a", 0, 0, 0.8185], ["Se", "1a", 0, 0, 0.1761], ["Se", "1a", 0, 0, 0.301], ["Se", "1b", "1/3", "2/3", 0.423], ["Se", "1b", "1/3", "2/3", 0.548], ["S", "1b", "1/3", "2/3", 0.0571], ["S", "1b", "1/3", "2/3", 0.9429]], "relaxed_in": "r²SCAN+rVV10", "starting_structure": "a calculated one from the Alexandria database"}, "values": {"unscreened_plasma_energy_of_free_electrons_eV": null, "polarisation_of_plasmon_and_onset": "none, as they are those of the mean ε", "lowest_plasmon_eV": null, "interband_onset_eV": 1.07, "reflectance_percent": {"450 nm": 46, "550 nm": 43, "633 nm": 41, "650 nm": 42}, "permittivity_at_633_nm": {"ε1": 18, "ε2": 9.3}, "interband_ε2": {"0.5 eV": 0.02, "0.75 eV": 0.07, "1 eV": 0.26, "1.25 eV": 3.1, "1.5 eV": 4.9, "2 eV": 9.4, "3 eV": 15, "5 eV": 14}, "colour_CIELAB": {"L*": 72, "a*": -2, "b*": -2, "C*": 3}, "sunlight_absorbed_by_an_opaque_piece_percent": 59, "daylight_through_a_10_nm_film_percent": 28, "width_of_hyperbolic_range_eV": 0.0, "absorption_of_a_small_sphere_in_water_um2_per_um3": {"400 to 700 nm": 6.2, "700 to 1350 nm": 0.82}, "mean_interband_ε2_from_800_to_2500_nm": 1.5}, "ground_state": {"method": "r²SCAN+rVV10", "program": "dft", "energy_above_hull_meV_per_atom": 43, "magnetic_order": "none"}, "notes_on_the_results": {"notes": ["In this method it is a semimetal, whose few free carriers depend on how the Fermi level is smeared. Their plasma energy comes out about 0.5 eV (0.6 across c and 0.0 along c), which is too rough to count as a value, and the plasmon gets none either.", "Up to 8 eV, the mean ε₂ of the transitions between bands has local peaks of 17 at 2.6 eV and 16 at 4.6 eV. It first reaches 1 at 1.07 eV.", "At 633 nm, by axis, ε is 21 + 13i across c and 14 + 2.3i along c. Depending on the polarisation, it reflects 45% across c and 33% along c, a contrast of 12 points.", "The absorption of a small sphere of it in water has no strong, clear peak between 0.5 and 5 eV, but rises to 38 μm² per μm³ by 5 eV. The sphere's plasmon needs ε₁ near −3.5 and a small ε₂.", "From 6.70 eV to 8 eV, the highest that is looked at, ε₁ is negative for one polarisation and positive for another, and that is the widest of several such stretches. But to count as hyperbolic it has to be larger in size than ε₂ in both, and no such range is 0.05 eV wide. Within that stretch it comes nearest at 7.56 eV, where ε is −1.8 + 3.3i across c and 3.0 + 6.8i along c.", "The remaining notes are on the crystal's structure and ground state.", "The crystal's relaxation moved far from the starting structure.", "The ground state's bands, in r²SCAN+rVV10, touch or overlap only slightly, and that functional can close a real gap."]}, "run_times": {"this_property": ["r²SCAN+rVV10 single point with independent-particle optics (12 atoms, 338 k-points, 93 empty bands): 50 min on 16 vCPUs (AMD EPYC)."]}}